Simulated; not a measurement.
{"formula": "Cs2Mg2Te2Se", "space_group": "C2/m", "property": "spin–orbit splittings at the band edges", "method": {"name": "r²SCAN with spin–orbit coupling", "program": "dft", "known_error": "In our tests on 11 semiconductors with no atom heavier than tellurium, r²SCAN's split-off energies were typically 5% under the measured ones (in Carrier and Wei, arXiv:cond-mat/0403409), while its gaps are usually too narrow, and its spin splittings have had only one test against measurement (Sakano et al., arXiv:1205.3005)."}, "notes": ["The bands, and so the gap, were made self-consistent with spin–orbit coupling, with no atom moved.", "The crystal has an inversion, which with time reversal keeps every level twofold, so no band's spins are split.", "The remaining notes are on the crystal's structure and ground state.", "The gap in r²SCAN+rVV10 is typically 20 to 30% too narrow, by our tests."], "values": {"r²SCAN_gap_without_the_coupling_eV": 2.95, "r²SCAN_gap_with_the_coupling_eV": 2.87, "valence_top_at": "Γ", "conduction_bottom_at": "Γ", "valence_spin_splitting_meV": 0, "valence_spin_splitting_coefficient_α_eV_Å": 0, "conduction_spin_splitting_meV": 0, "conduction_spin_splitting_coefficient_α_eV_Å": 0}, "structure": {"cell": {"a": 14.62, "b": 4.616, "c": 9.047, "beta": 121.39}, "sites": [["Cs", "4i", 0.4384, 0, 0.665], ["Mg", "4i", 0.187, 0, 0.0647], ["Te", "4i", 0.1933, 0, 0.7543], ["Se", "2a", 0, 0, 0]], "relaxed_in": "r²SCAN+rVV10", "starting_structure": "a calculated one from the Alexandria database"}, "ground_state": {"method": "r²SCAN+rVV10", "program": "dft", "energy_above_hull_meV_per_atom": 18, "magnetic_order": "none"}, "notes_on_the_results": {"notes": ["Without the coupling, neither edge is a threefold level that lies clear of the other bands, so no split-off energy is given."]}, "run_times": {"this_property": ["r²SCAN single point, 2 runs (7 atoms): 14 s (45 k-points) and 20 s (144 k-points) on 4 vCPUs (Intel Xeon).", "r²SCAN single point with band energies, 3 runs (7 atoms, 45 k-points): from 10 s (bands at 10 k-points) to 26 s (bands at 101 k-points) on 4 vCPUs (Intel Xeon), summing to 54 s.", "r²SCAN+SOC single point with band energies (7 atoms, 45 k-points, with a search for the band edges over many further k-points): 7 s on 16 vCPUs (AMD EPYC).", "Together these used 7.7 vCPU-minutes."]}}